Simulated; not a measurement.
{"material": "amorphous SiO₂/largely crystalline HfO₂ with an oxide layer of 75% Gd and 25% Sr", "family": "dipole layers between amorphous silica and largely crystalline hafnia", "design": {"dopant": "Sr", "codopant": "Gd", "share": 75}, "added_cations_1e14_per_cm2": {"Gd": 5.44, "Sr": 1.81}, "method": "Learned potentials made this structure. NEP89 quenched the two films, and PET-MAD relaxed them, and then, with every mass set to 25 u, melted the middle of the stack at 5000 K, held it at 3200 K for 4.5 ps, cooled it to 1400 K in 9 ps and then to 100 K, and relaxed it. r²SCAN in VASP at 420 eV (PAW, Γ point, dipole correction) then relaxed it for up to 12 steps, towards 0.12 eV/Å. Atoms tagged 0 stayed where the potentials put them, and those tagged 2 moved as one body. A threshold shift is the vacuum step of a blank, which is the same stack with a layer of HfO₂, less this stack's. The learned potential is poor for open 4f shells, so it melted Y in place of Gd, and only the DFT relaxation tells the two apart. There Gd is trivalent, with its 4f electrons held in the core, so their levels are left out of the gap. Our DFT code has no PAW file of Eu, Gd or Yb with 4f in the core, so VASP calculated these cells. The undoped ones are our DFT code's.", "check_against_measurements": "This method missed its check: for six elements, differences between mean shifts were 0.32 V off, where 0.25 was allowed and predicting no change gives 0.44. That supports a large change's direction, and not its size. The other quantities are unchecked. Measured with Gd alone, in other stacks: about −0.35 V from a cap of unknown dose, though +0.11 V without the gate's silicon overlayer (Caraveo-Frescas et al., Applied Physics Letters, 2012). Measured with Sr alone, in other stacks: the most negative of five caps of unknown dose (Kirsch et al., Applied Physics Letters, 2008), whose shifts were 0.25 to 0.6 V in size (Sivasubramani et al., VLSI Symposium 2007).", "limits": "There is no silicon channel, gate metal or fixed charge, and the layer was put at the interface by hand. The potentials have no explicit long-range electrostatics. PET-MAD's energies favour large dipoles more than r²SCAN's do, so it probably exaggerates differences between layers. The slab's free faces can set its gap. The melt's height is fixed by an assumed volume for each oxide, which the added thickness mostly repeats.", "note": "This is one small glass. Its step scatters from glass to glass by 0.6 to 1.2 V, depending on the layer, so only the mean of many is a prediction. A state's shares are of its weight inside VASP's PAW spheres, and another division would give other shares.", "zero_of_the_shifts": "The blank only adds HfO₂ to HfO₂, which should shift nothing, yet its vacuum step lies 0.26 ± 0.05 V from that of the stack with no layer, for an unknown cause. So the zero of these shifts is unsure by about that much, and those from the blank were mostly more negative than the measured ones.", "threshold_shift_of_all_cells_V": {"mean": -0.618, "standard_error": 0.074, "cells": 128, "mean_from_the_stack_with_no_layer": -0.353}, "r2SCAN": {"vacuum_step_hafnia_less_silica_eV": 0.066, "slab_gap_eV": 3.669, "highest_filled_state_shares": {"Si": 0.0, "O": 0.94, "Hf": 0.06, "Sr": 0.0, "Gd": 0.0}, "lowest_empty_state_shares": {"Si": 0.23, "O": 0.59, "Hf": 0.03, "Sr": 0.06, "Gd": 0.08}, "threshold_shift_V": -2.468, "largest_force_left_eV_per_angstrom": 0.078, "dopants": {"Gd": {"effective_coordination_number": 5.07, "oxygen_bond_angstrom": 2.283, "share_of_its_oxygens_on_Si": 0.33, "share_of_its_oxygens_on_Hf": 0.7}, "Sr": {"effective_coordination_number": 4.84, "oxygen_bond_angstrom": 2.572, "share_of_its_oxygens_on_Si": 0.89, "share_of_its_oxygens_on_Hf": 0.11}}, "Si_O_Si_bridges": 41, "oxygens_on_one_Si": 13, "O_O_bonds": 0}, "structure_from_the_learned_potentials": {"cell_angstrom": [10.5, 10.5, 29.0], "elements": "Si O O O O O Si Si Si O O Si O O O O Si O Si O O Si Si O O O Si O O Si O O Si Si O Si O Si O O Si Si Si O O O O O Si O O O O O O O O O Si O O O Si O Si O Si O O O Si O Hf Hf Hf O O O O O O O O O O O O Hf Hf Hf O O Hf Hf Hf O Hf Hf O Hf Hf O O O O O Hf O O O Hf Hf O Hf O O O Hf O Hf O O O O O O O O Hf O O O O O O Hf Hf Hf O Hf O O O O Sr Gd O Sr Gd Gd Gd O O O O O O O Gd O O O Gd", "tags": "1110001011101001010110000001010001111000110010010101001010110110100101012222112221122111111211222121212111221111211122122111122222122121222111221111111111111111111", "positions_angstrom": [[2.579, 7.663, 10.95], [8.833, 5.343, 9.815], [3.768, 1.706, 10.772], [1.648, 9.165, 5.536], [3.771, 7.743, 5.158], [7.476, 1.032, 5.799], [1.745, 4.517, 13.598], [8.667, 5.42, 8.212], [2.531, 7.615, 13.928], [8.147, 3.009, 14.185], [5.384, 4.311, 13.461], [5.131, 8.196, 5.945], [9.958, 9.469, 12.13], [7.151, 5.95, 8.092], [3.136, 3.356, 7.101], [3.096, 8.028, 12.41], [9.757, 3.975, 6.189], [1.924, 6.122, 13.612], [4.71, 3.02, 7.073], [3.294, 1.553, 13.512], [1.834, 4.183, 9.354], [0.182, 9.459, 6.152], [2.316, 7.725, 5.854], [6.136, 0.165, 7.821], [9.752, 8.157, 5.814], [8.655, 4.036, 7.378], [6.038, 0.501, 6.261], [2.051, 0.064, 11.807], [9.465, 2.635, 5.384], [2.569, 4.592, 10.72], [4.958, 1.707, 6.135], [1.26, 6.576, 5.435], [10.224, 6.617, 5.999], [3.458, 0.822, 12.13], [0.28, 4.05, 13.954], [4.864, 2.794, 10.25], [3.827, 7.626, 14.897], [5.891, 5.716, 7.103], [1.317, 1.88, 8.402], [0.708, 3.971, 6.906], [6.87, 9.721, 8.877], [4.519, 4.144, 14.803], [0.189, 0.71, 8.561], [9.818, 6.382, 7.571], [6.292, 8.055, 12.171], [0.458, 9.828, 7.728], [9.933, 0.17, 5.436], [6.176, 2.762, 11.168], [9.016, 1.282, 6.152], [2.056, 6.14, 10.842], [6.062, 6.858, 5.929], [0.025, 0.399, 10.117], [9.345, 1.273, 7.773], [4.539, 5.926, 7.994], [6.162, 9.976, 10.275], [2.402, 7.455, 7.464], [1.215, 8.498, 10.584], [9.585, 5.311, 5.261], [0.71, 9.942, 11.212], [4.169, 4.323, 10.522], [4.741, 8.423, 7.516], [4.837, 10.409, 12.379], [8.935, 10.019, 13.325], [5.104, 2.772, 8.617], [6.172, 9.617, 11.865], [5.697, 9.625, 5.438], [1.774, 3.389, 7.972], [3.724, 7.782, 9.816], [5.662, 4.224, 6.503], [2.866, 3.94, 14.649], [3.788, 7.325, 8.271], [8.093, 8.826, 8.736], [4.33, 4.541, 23.402], [7.83, 9.793, 23.421], [6.08, 1.876, 22.306], [7.83, 0.761, 22.028], [0.507, 7.323, 17.889], [0.665, 1.867, 16.595], [6.082, 8.499, 23.79], [4.331, 3.288, 21.818], [7.834, 8.543, 21.835], [7.319, 5.695, 15.564], [9.607, 0.777, 14.018], [6.078, 5.688, 23.835], [6.077, 0.442, 23.842], [3.873, 2.122, 17.793], [4.203, 5.079, 19.14], [9.9, 5.416, 17.602], [4.324, 6.996, 19.473], [4.424, 3.191, 19.567], [6.223, 8.879, 15.624], [4.33, 0.76, 22.02], [7.515, 9.824, 16.958], [7.768, 1.061, 19.699], [4.33, 9.795, 23.417], [0.83, 0.762, 22.021], [0.83, 4.542, 23.408], [7.907, 7.632, 19.31], [4.332, 8.54, 21.834], [6.329, 5.391, 17.242], [7.829, 4.541, 23.406], [8.307, 5.932, 12.994], [2.58, 0.445, 23.838], [7.063, 1.018, 15.509], [2.464, 7.156, 20.244], [5.568, 10.436, 17.692], [2.582, 7.131, 22.315], [9.577, 3.249, 23.781], [4.943, 2.601, 15.309], [8.056, 5.71, 18.478], [8.98, 4.798, 14.586], [0.967, 8.278, 19.58], [9.583, 8.501, 23.791], [5.85, 1.848, 16.995], [5.505, 7.159, 17.706], [9.66, 7.463, 20.17], [7.831, 6.016, 22.022], [9.579, 1.879, 22.31], [6.15, 7.204, 20.222], [9.582, 7.132, 22.316], [2.582, 5.69, 23.836], [4.739, 5.137, 16.012], [9.531, 1.729, 20.14], [6.042, 3.546, 18.05], [2.771, 2.042, 20.063], [2.581, 3.249, 23.773], [0.826, 3.289, 21.824], [9.581, 0.444, 23.842], [2.58, 1.878, 22.304], [7.83, 3.289, 21.821], [5.935, 1.828, 20.118], [9.58, 5.689, 23.836], [0.832, 6.014, 22.022], [7.728, 9.681, 19.144], [0.83, 8.54, 21.834], [9.223, 1.772, 15.801], [0.83, 9.796, 23.417], [6.081, 7.132, 22.314], [6.079, 3.247, 23.775], [4.435, 8.681, 16.493], [10.061, 6.167, 15.698], [1.367, 8.542, 14.469], [4.332, 6.014, 22.017], [2.58, 8.502, 23.788], [9.831, 6.835, 11.294], [3.427, 0.135, 18.779], [8.303, 8.021, 17.327], [6.656, 5.209, 11.271], [6.921, 7.37, 14.198], [2.609, 1.678, 15.595], [6.374, 2.12, 13.506], [3.518, 8.494, 18.358], [7.835, 1.509, 17.769], [2.065, 3.938, 12.09], [0.596, 4.285, 18.564], [9.157, 3.796, 16.479], [8.691, 8.703, 14.237], [3.256, 10.297, 16.401], [0.77, 2.24, 18.958], [9.383, 10.327, 16.5], [7.44, 10.438, 12.612], [1.327, 10.166, 19.097], [10.33, 8.345, 15.989]]}, "structure_after_r2SCAN": {"cell_angstrom": [10.5, 10.5, 29.0], "elements": "Si O O O O O Si Si Si O O Si O O O O Si O Si O O Si Si O O O Si O O Si O O Si Si O Si O Si O O Si Si Si O O O O O Si O O O O O O O O O Si O O O Si O Si O Si O O O Si O Hf Hf Hf O O O O O O O O O O O O Hf Hf Hf O O Hf Hf Hf O Hf Hf O Hf Hf O O O O O Hf O O O Hf Hf O Hf O O O Hf O Hf O O O O O O O O Hf O O O O O O Hf Hf Hf O Hf O O O O Sr Gd O Sr Gd Gd Gd O O O O O O O Gd O O O Gd", "tags": "1110001011101001010110000001010001111000110010010101001010110110100101012222112221122111111211222121212111221111211122122111122222122121222111221111111111111111111", "positions_angstrom": [[2.598, 7.688, 10.931], [8.855, 5.357, 9.814], [3.747, 1.71, 10.724], [1.648, 9.165, 5.536], [3.771, 7.743, 5.158], [7.476, 1.032, 5.799], [1.695, 4.571, 13.546], [8.667, 5.42, 8.212], [2.508, 7.665, 13.87], [8.107, 3.018, 14.149], [5.309, 4.422, 13.384], [5.131, 8.196, 5.945], [9.917, 9.456, 12.106], [7.151, 5.95, 8.092], [3.136, 3.356, 7.101], [3.146, 8.048, 12.376], [9.757, 3.975, 6.189], [1.887, 6.177, 13.522], [4.71, 3.02, 7.073], [3.324, 1.605, 13.456], [1.831, 4.194, 9.34], [0.182, 9.459, 6.152], [2.316, 7.725, 5.854], [6.136, 0.165, 7.821], [9.752, 8.157, 5.814], [8.655, 4.036, 7.378], [6.038, 0.501, 6.261], [2.025, 0.082, 11.789], [9.465, 2.635, 5.384], [2.584, 4.602, 10.696], [4.958, 1.707, 6.135], [1.26, 6.576, 5.435], [10.224, 6.617, 5.999], [3.438, 0.834, 12.091], [0.202, 4.153, 13.845], [4.863, 2.794, 10.238], [3.765, 7.676, 14.879], [5.891, 5.716, 7.103], [1.317, 1.88, 8.402], [0.708, 3.971, 6.906], [6.877, 9.681, 8.829], [4.462, 4.226, 14.736], [0.189, 0.71, 8.561], [9.818, 6.382, 7.571], [6.213, 8.031, 12.124], [0.458, 9.828, 7.728], [9.933, 0.17, 5.436], [6.178, 2.765, 11.14], [9.016, 1.282, 6.152], [2.115, 6.157, 10.793], [6.062, 6.858, 5.929], [0.014, 0.38, 10.105], [9.345, 1.273, 7.773], [4.539, 5.926, 7.994], [6.209, 9.931, 10.237], [2.402, 7.455, 7.464], [1.21, 8.488, 10.596], [9.585, 5.311, 5.261], [0.684, 9.928, 11.217], [4.174, 4.321, 10.496], [4.741, 8.423, 7.516], [4.815, 10.417, 12.306], [8.88, 10.012, 13.287], [5.104, 2.772, 8.617], [6.143, 9.595, 11.829], [5.697, 9.625, 5.438], [1.774, 3.389, 7.972], [3.735, 7.831, 9.794], [5.662, 4.224, 6.503], [2.807, 4.003, 14.598], [3.788, 7.325, 8.271], [8.076, 8.786, 8.559], [4.214, 4.627, 23.252], [7.714, 9.879, 23.271], [5.964, 1.962, 22.156], [7.714, 0.847, 21.878], [0.438, 7.366, 17.798], [0.552, 1.915, 16.498], [5.965, 8.585, 23.64], [4.215, 3.374, 21.668], [7.717, 8.629, 21.685], [7.248, 5.663, 15.571], [9.535, 0.784, 13.972], [5.962, 5.774, 23.685], [5.96, 0.528, 23.692], [3.788, 2.162, 17.692], [4.2, 5.148, 18.974], [9.81, 5.5, 17.535], [4.22, 7.052, 19.374], [4.338, 3.262, 19.445], [6.148, 8.944, 15.557], [4.214, 0.846, 21.87], [7.435, 9.861, 16.883], [7.652, 1.106, 19.605], [4.213, 9.881, 23.268], [0.713, 0.848, 21.871], [0.714, 4.628, 23.258], [7.794, 7.693, 19.218], [4.216, 8.626, 21.684], [6.209, 5.437, 17.235], [7.712, 4.626, 23.256], [8.241, 5.927, 12.989], [2.464, 0.531, 23.688], [6.965, 1.041, 15.439], [2.353, 7.2, 20.113], [5.474, 10.473, 17.586], [2.465, 7.217, 22.165], [9.46, 3.335, 23.631], [4.917, 2.702, 15.248], [7.947, 5.774, 18.404], [8.901, 4.817, 14.581], [0.868, 8.338, 19.477], [9.467, 8.587, 23.641], [5.77, 1.885, 16.913], [5.437, 7.244, 17.628], [9.556, 7.531, 20.036], [7.714, 6.102, 21.872], [9.463, 1.965, 22.16], [6.035, 7.288, 20.107], [9.465, 7.218, 22.166], [2.466, 5.775, 23.686], [4.671, 5.225, 15.942], [9.404, 1.778, 20.023], [5.958, 3.571, 17.963], [2.675, 2.144, 19.96], [2.465, 3.335, 23.623], [0.709, 3.375, 21.674], [9.465, 0.53, 23.692], [2.464, 1.964, 22.154], [7.713, 3.375, 21.671], [5.798, 1.861, 19.977], [9.464, 5.775, 23.686], [0.715, 6.1, 21.872], [7.606, 9.737, 19.046], [0.714, 8.625, 21.684], [9.125, 1.816, 15.742], [0.714, 9.882, 23.267], [5.964, 7.217, 22.164], [5.962, 3.333, 23.625], [4.372, 8.764, 16.458], [9.98, 6.212, 15.626], [1.306, 8.596, 14.31], [4.215, 6.1, 21.867], [2.464, 8.587, 23.638], [9.964, 6.673, 11.467], [3.406, 0.191, 18.824], [8.229, 8.07, 17.245], [6.651, 5.249, 11.252], [6.786, 7.347, 14.201], [2.53, 1.722, 15.565], [6.312, 2.115, 13.452], [3.436, 8.552, 18.285], [7.733, 1.558, 17.68], [2.037, 3.965, 12.052], [0.543, 4.387, 18.443], [9.11, 3.83, 16.436], [8.609, 8.7, 14.195], [3.157, 10.326, 16.336], [0.666, 2.315, 18.868], [9.284, 10.385, 16.434], [7.399, 10.421, 12.566], [1.262, 10.21, 19.008], [10.294, 8.416, 15.918]]}, "run_times": ["melt and quench of 2 cells with the learned potential PET-MAD, 64 runs (163 atoms): 2,127 to 6,183 s each on 4 vCPUs (AMD EPYC, Intel Xeon).", "r²SCAN relaxation in VASP, 128 runs (163 atoms): 764 to 6,133 s each on 16 vCPUs (AMD EPYC, Intel Xeon).", "HSE06 single point in VASP, 4 runs (163 atoms): 1,410 to 1,821 s each on 16 vCPUs (AMD EPYC, Intel Xeon)."]}